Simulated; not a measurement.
{"film": "amorphous In–Zn oxide (In:Zn = 1:3)", "defect": "one added H", "method": "Plane-wave PAW DFT in VASP 6.6.1, with the potentials In_d, Ga_d_GW, Zn, O and H, at 450 eV, in a periodic amorphous cell of about 72 metal atoms, made self-consistent at the one k-point (¼, ¼, ¼). Each run begins with a rough one in PBEsol, which in a charged cell gives a BRMIX warning, as it starts from neutral atoms. Every run is a single point at a structure that r²SCAN relaxed in our DFT code, in a cell that a learned potential had quenched. A defect's structure is a minimum from a search about one site. It needn't be the lowest there, nor its charge the stable one. The cell has one defect for about 100 O, and a uniform background cancels any charge. Its O are matched to the perfect film's by the least movement, which also names any vacant site, and a distance from the defect is from the nearest of that site and its H. r²SCAN and LAK are meta-GGAs, and HSE06 is a screened hybrid. A quadrupole coupling, as NMR sees it, is C_Q = eQV_zz/h, where V_zz is the largest principal value in size of the electric field gradient at the nucleus, with the atoms at rest and no spin. η is that tensor's asymmetry, from 0 to 1, and near 1 the sign of C_Q means little. Q is 2.85783 for ²H, −25.58 for ¹⁷O, 772 for ¹¹⁵In, 107 for ⁷¹Ga and 122 for ⁶⁷Zn, in mb (Pyykkö, Mol. Phys. 116, 1328, 2018), the last good to 8%. The cores are frozen, so their polarisation is left out. The atoms described are any H, any hydroxyl's O, the nearest metal to any H on metal and, where electrons are trapped, the nearby metal or pair of metals whose spheres gain most s electrons in r²SCAN. Beside an H, those must also match the metals that hold the electrons in our DFT code. If that leaves no O or no metal, the most changed one is added, which is that within 4 Å whose 1s level the defect moves most, up or down. In, Ga and Zn count as bonded to O within 2.65, 2.35 and 2.5 Å, and to H within 2.45, 2.2 and 2.25, and H to O within 1.3.", "film's_making": "The film is modelled by 7 cubic, periodic and stoichiometric cells of 153 atoms, with no surface and no hydrogen of their own. A learned potential cooled each from a melt, at 30 K/ps from 1,900 to 700 K, at no pressure. Most compositions were cooled more slowly, but those like this one then tend to crystallise. 3 more of this film's cells were dropped for beginning to crystallise. r²SCAN relaxed the cells to zero pressure, though a cube keeps a shear stress of about 1 GPa, and aged them: it put a vacancy (neutral, and +2) or a proton at each O, or a hydride beside each metal atom, relaxed, undid that and relaxed again, and kept any form that was over 0.04 eV lower with no O–O or metal–metal bond. A wider search can still find lower ones. A sputtered or ALD film isn't made so, and its structure may differ.", "known_errors": "Against PySCF's r²SCAN with all electrons in 11 small molecules, the gradients at In, Ga and Zn were on average 10 to 12% too small with the usual potentials, and 2 to 4% with semicore ones, which free the next s and p shells. With either they were about 4% too small at O, and 3% too large at H. In four cells of amorphous InGaZnO₄, semicore potentials raised In's by 10%, Ga's by 9% and Zn's by 4%. No value here is corrected for that. In five defects' cells with the usual potentials, a cutoff of 600 eV or four k-points moved an element's in r²SCAN by under 1% on average. No larger cell was tried, and no second code has repeated a film.", "lab_check": "Against seven measured couplings of Zn, Ga and O in crystalline oxides and hydroxides, r²SCAN's median miss was 20%, which misses our bar of 15%, LAK's 20% and HSE06's 18%. r²SCAN's were 20 to 26% too small at three Ga, 43% at the one Zn, and up to 17% too large at three O. With semicore potentials, which we tried afterwards, its median miss was 18%. We found none at In or H, or in a film.", "series": "Quadrupole couplings: added H atoms in amorphous In–Zn oxide (In:Zn = 1:3)", "cell": {"name": "cell 3, site 77", "atoms_with_no_defect": "In18 Zn54 O81", "side_Å": 12.39, "film's_density_g/cm³": 6.03}, "charge": "−1", "hydrogen_is": "H on metal", "atoms_within_4_Å_of_the_defect_or_described_below,_by_their_numbers_in_this_cell,_xyz_in_Å": "H 153: 0.00 0.00 0.00; Zn 52: 1.60 0.06 -0.15; Zn 36: -0.33 -0.12 -1.89; O 78: -2.35 0.02 -1.28; O 142: -0.53 1.95 -1.79; O 151: -0.29 -2.15 -1.67; In 2: -2.60 -0.33 0.83; O 92: 0.30 0.01 2.74; Zn 35: -1.08 2.64 0.05; Zn 49: 1.26 1.58 2.04; O 107: 2.34 -1.65 0.44; O 77: 2.10 0.78 -1.91; Zn 62: 1.29 -1.64 2.16; O 119: -2.23 1.68 1.31; O 79: 2.76 1.25 0.83; Zn 18: -1.01 -3.01 -0.05; Zn 22: 1.46 -2.67 -0.91; O 147: 0.31 3.15 1.29; O 122: 0.00 -3.01 1.70; Zn 40: -1.37 1.09 3.00; O 96: -2.65 -2.36 0.77; Zn 39: 1.19 2.82 -2.09; O 149: -2.42 -0.62 3.00; In 16: -2.65 1.89 -2.26; O 124: -0.02 -0.46 -3.94", "about_this_form": ["This form came from a search for H on metal, which usually isn't the lowest at this charge: in r²SCAN a hydroxyl beside a metal–metal bond is often lower.", "The film doesn't go back once this defect is undone, so its changes include a lasting rearrangement."], "nuclei": [{"nucleus": "²H of atom 153", "is": "an H on metal", "neighbours_(and_how_many_O_each_metal_has)": "Zn at 1.61 Å (3 O), Zn at 1.92 Å (4 O); nearest O at 2.67 and 2.70 Å", "C_Q_MHz": {"r²SCAN": 0.05, "LAK": 0.052, "HSE06": 0.051}, "η": {"r²SCAN": 0.45, "LAK": 0.45, "HSE06": 0.47}}, {"nucleus": "¹⁷O of atom 92", "is": "the most changed O within 4 Å", "neighbours_(and_how_many_O_each_metal_has)": "Zn at 1.97 Å (4 O), Zn at 2.01 Å (4 O), Zn at 2.01 Å (4 O), Zn at 2.07 Å (4 O)", "from_the_defect_Å": 2.76, "in_the_perfect_film": "Zn at 1.99 Å (4 O), Zn at 2.02 Å (4 O), Zn at 2.13 Å (4 O), In at 2.22 Å (6 O)", "moved_from_there_Å": 1.52, "in_the_perfect_film_in_r²SCAN": {"C_Q_MHz": -1.65, "η": 0.1}, "C_Q_MHz": {"r²SCAN": 4.54, "LAK": 4.36, "HSE06": 4.7}, "η": {"r²SCAN": 0.09, "LAK": 0.09, "HSE06": 0.08}}, {"nucleus": "⁶⁷Zn of atom 52", "is": "the nearest metal to an H on metal", "neighbours": "O at 1.93, 1.95 and 1.97 Å; H at 1.61 Å; nearest metal Zn at 2.60 Å", "from_the_defect_Å": 1.61, "in_the_perfect_film": "O at 1.92, 1.93, 1.95 and 1.99 Å; nearest metal Zn at 2.63 Å", "moved_from_there_Å": 0.18, "in_the_perfect_film_in_r²SCAN": {"C_Q_MHz": -14.8, "η": 0.79}, "C_Q_MHz": {"r²SCAN": 17.5, "LAK": 17.8, "HSE06": 18.1}, "η": {"r²SCAN": 0.48, "LAK": 0.49, "HSE06": 0.54}}], "other_atoms_within_4_Å": {"columns": "the atom (and its neighbours), its distance from the defect in Å, C_Q in MHz in the perfect film in r²SCAN, the same here in r²SCAN, LAK and HSE06, and η here in r²SCAN", "rows": ["Zn 36 (4 O and 1 H, was 5 O) 1.92 15.1 17.4 18.1 17.9 0.85", "O 78 (In2Zn2) 2.67 1.97 -2.09 -1.97 -2.25 0.85", "O 142 (InZn3) 2.70 2.04 2.37 2.26 2.48 0.94", "O 151 (InZn3) 2.74 -2.51 -2.87 -2.74 -2.95 0.36", "In 2 (5 O, was 6 O) 2.75 -296 310 308 330 0.93", "Zn 35 (4 O) 2.85 25.1 24.7 25.3 25.0 0.46", "Zn 49 (4 O) 2.87 14.0 18.9 19.2 19.1 0.28", "O 107 (InZn3) 2.90 2.25 2.56 2.42 2.67 0.40", "O 77 (In2Zn2) 2.94 -2.46 1.89 1.79 1.94 0.51", "Zn 62 (4 O) 3.00 20.3 -13.9 -14.1 -14.3 0.55", "O 119 (InZn3) 3.09 1.53 0.97 0.91 1.06 0.67", "O 79 (In2Zn2) 3.14 3.53 4.27 4.00 4.50 0.89", "Zn 18 (4 O, was 5 O) 3.18 17.7 17.9 18.3 18.2 0.31", "Zn 22 (4 O) 3.18 21.7 19.7 20.2 20.3 0.21", "O 147 (Zn4) 3.42 1.26 1.53 1.49 1.55 0.59", "O 122 (Zn4) 3.46 -1.84 -1.45 -1.44 -1.46 0.34", "Zn 40 (4 O) 3.47 -18.8 22.7 23.1 23.0 0.69", "O 96 (InZn3) 3.63 -2.41 3.48 3.35 3.60 0.33", "Zn 39 (5 O, was 4 O) 3.70 -25.1 -23.3 -23.9 -24.3 0.41", "O 149 (InZn3, was InZn4) 3.90 -1.23 2.80 2.73 2.87 0.46", "In 16 (5 O) 3.96 -107 -117 -116 -127 0.53", "O 124 (InZn3) 3.96 1.31 -0.83 -0.79 -0.85 0.80"]}, "run_times": ["r²SCAN ground state, with core levels and field gradients, in VASP, 2 runs (153 to 154 atoms): 362 to 531 s each on 16 vCPUs (AMD EPYC, Intel Xeon).", "LAK ground state, with core levels and field gradients, in VASP (154 atoms): 642 s on 16 vCPUs (AMD EPYC).", "HSE06 ground state, with core levels and field gradients, in VASP (154 atoms): 2,634 s on 16 vCPUs (AMD EPYC)."]}